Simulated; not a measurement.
{"step": "Ru(cymene)(chd)* → Ru(cyclo[CH2CHCHCHCHCH])(cymene)* + H*", "covered_by": "H*, 20 in the cell, or 11.8 a nm²", "abbreviations": {"cymene": "p-cymene, C10H14", "chd": "1,3-cyclohexadiene, C6H8"}, "face": "Ru(10-15)", "about": "Part of a network of reactions for the thermal atomic layer deposition of Ru on itself. The slab was cut from the crystal at rev-vdW-DF2's lattice (a = 2.711, c = 4.276 Å), and is 7.2 Å thick, with its lowest 50% of atoms held. It has narrow (0001) terraces, between steps of both close-packed sorts. In rev-vdW-DF2's tests of this slab with Cl, CO and an adatom, a finer k-mesh than the energies' moved an energy of adsorption by up to 0.01 eV (0.6%), a wider cell (where the site was the same) by 0.01 eV (0.6%), and more held layers by 0.13 eV (7.0%), where the percentages are of those energies' mean size.", "method": "Plane-wave PAW DFT in our DFT code. rev-vdW-DF2 made the structures and vibrations, from starts that learned potentials proposed, and r²SCAN+rVV10, optB88-vdW and RPBE are single points on those structures. optB88-vdW is close kin to rev-vdW-DF2, so their agreement shows little. RPBE has no dispersion, so it binds large fragments too weakly, to the slab and to each other. A star marks what is adsorbed. Energies are electronic, with no zero-point energy unless they say so. PET-MAD ran with D3 dispersion. The slab is Ru100, with its lowest 50 atoms held, in a cell of 1.69 nm² by 25 Å, with a dipole correction. Its k-mesh is 2×2 shifted for structures and 2×2 shifted for energies, which are extrapolated from a Gaussian smearing of 0.2 eV. Each energy had a search for lower electronic states. rev-vdW-DF2's also tested for a magnet, and the other methods have spin only where it found one. In a bond or a structure the slab's atoms are marked (s) and the layer's (l), and z is from the slab's highest atom under the layer alone. Atoms count as bonded within 1.22 times the sum of their covalent radii plus 0.1 Å, and hollows of different stacking aren't told apart. Wavenumbers are with the slab held still, so by the reduced mass the stretch of a bond to one of its atoms is too low, by up to about half where that atom is much the lighter. The layer is held still too, so the stretch of a heavy atom's bond to one of its light atoms can be several times too low. The layer's copies are spectators, and whatever the equation names is added to them. Every structure has that same count, which stay whole on the slab but are arranged anew, and its energy is taken against the layer alone, as its own search arranged it, which needn't be the lowest way. What is added can squeeze the spectators into the rest of a small cell, which can cost more than on a wide face at this coverage. Only a metal atom that is added, bare or in a complex, may bond to spectators, and not if one of its ligands is their like. Any other bond to one counts as another species, and so as another step. Whether such a layer would form, or last at a process's temperature, isn't tested here. Each reactant and product is at its lowest found, in a cell of its own with the whole layer. But Ru(cymene)(chd)* was sought by landing the free molecule, so a lower form may lie behind a barrier. A path may pass through such a form, and the values still count from the given one.", "the_layer_alone_in_rev-vdW-DF2": {"copies_by_their_bonds": {"H to 3 Ru": 10, "H to 2 Ru": 10}}, "search": "The learned potential PET-MAD began 18 scans and 40 guesses with the bonds half made, tried tops in 80 further arrangements of the spectators, and refined the lowest. Another search began from a low pose of Ru(cymene)(chd)* that DFT had relaxed, and DFT also tried pulling that apart. DFT tried only the lowest few paths, and a lower one may exist. Moves between sites, of the spectators too, are taken to be faster than the step.", "known_errors": ["Against 15 barriers of small molecules on Ru, Rh, Ir and NiAl, derived from measurements (three are those of functionals that match molecular beams, one of them RPBE), the mean absolute error was 0.41 eV (46% of the mean size) in rev-vdW-DF2, 0.50 (55%) in r²SCAN+rVV10, 0.35 (39%) in optB88-vdW and 0.16 (18%) in RPBE. On average rev-vdW-DF2 put the 7 from the gas 0.56 eV (77%) too low, the 5 splittings on the surface 0.29 eV (31%) too low and the 3 recombinations 0.28 eV (22%) too high. In rev-vdW-DF2, 29 differences between them of over 0.2 eV (0.87 on average) were 58% off, and 86% had the right sign. So rev-vdW-DF2 missed our pass mark (0.2 eV and 25%, with differences under 50% off and 85% right in sign). RPBE met it. Trends between faces are barely tested. No measured case had a halogen, a precursor or a large ligand, or was on Mo or a silicide.", "In all 26 whole reactions that were checked against tabulated enthalpies (of metal halides, carbonyls and RuO₄), all four methods put the way from the gaseous precursor to the film too far uphill, by a mean 1.6 to 1.9 eV a molecule (47% to 57% of the mean size). Their spread doesn't show this error, and how it's shared among the steps is unknown.", "That check is of clean faces. Among spectators only two values were checked, water's binding among O on Ru and CO's barrier to burning among O on Rh (with 0.44 of a layer, against the measured 0.5), and the mean absolute error was 0.18 eV (20% of the mean size) in rev-vdW-DF2, 0.33 (37%) in r²SCAN+rVV10, 0.18 (21%) in optB88-vdW and 0.27 (30%) in RPBE. These are too few for a pass.", "A lower arrangement may exist. A fragment that is no step's reactant has seldom had such a start.", "Of 161 random states and tops on covered faces, a search twice as long from another seed found one lower by over 0.1 eV for 29 (18%), by 1.12 eV at most, and only a higher one for 25. It found one for 1 of the 2 that had none.", "In 14 random cases with no spin in the narrower cells, VASP's r²SCAN+rVV10 gave the saddles' heights over their two ends within 0.008 eV of this program's on average (1.0% of their mean size), and 0.04 eV at worst."], "outcome": "On the lowest proposed path DFT found no saddle, and its start relaxed straight to the products. The top is no stationary point: DFT relaxed it with its reacting coordinates held where PET-MAD's path was highest, and with springs on any other bond within the adsorbate that was about to part.", "top_above_the_reactants_eV": {"covered": {"rev-vdW-DF2": 0.27, "r²SCAN+rVV10": 0.29, "optB88-vdW": 0.36, "RPBE": 0.37, "range": "0.10 eV, 31% of their mean size (0.09 eV without RPBE)"}, "clean": {"rev-vdW-DF2": 0.08, "r²SCAN+rVV10": 0.05, "optB88-vdW": 0.15, "RPBE": 0.2}}, "top_above_the_free_molecule_eV": {"covered": {"rev-vdW-DF2": -3.42, "r²SCAN+rVV10": -4.09, "optB88-vdW": -3.01, "RPBE": 0.66, "range": "4.75 eV, 170% of their mean size (1.08 eV without RPBE)", "signs": "differ, but only by RPBE's"}, "clean": {"rev-vdW-DF2": -5.59, "r²SCAN+rVV10": -6.35, "optB88-vdW": -5.35, "RPBE": -1.85}}, "entrance": "PET-MAD pressed the molecule through the layer onto the slab and lifted it off in several ways, and DFT relaxed only the highest point of the lowest one or two, with the height of its centre held and springs that keep its bonds from stretching far, which can raise it. A point whose layer then moved by over 0.8 Å is passed over, so the easiest way in may be lower. It lay 2.0 Å from the slab, and at -1.24 eV against the free molecule in rev-vdW-DF2. So no clear barrier over the gas was seen, but the potential may hide one further in. In rev-vdW-DF2 it takes 0.9 eV/Å to hold it there, so it's on a steep slope, and the top lies elsewhere. The layer moved by up to 0.6 Å in that relaxation, so a point further in may lie higher.", "rates": {"about": "By transition-state theory, at kT/h over the highest in free energy of the top and the two sides, with no tunnelling, diffusion or count of equivalent paths. Where two fragments meet, a constant is per site, and is to be multiplied by both coverages. The adsorbate's atoms vibrate harmonically on a rigid slab, with imaginary modes and those under 50 cm⁻¹ raised to that, which understates the entropy of what is loosely bound. They leave out the layer's own vibrations and the entropy of its arrangements. The products apart have no energy here, so no rise to them is counted.", "°C": [200, 300, 400], "forward": {"rev-vdW-DF2_zero_point_change_to_the_top_eV": -0.13, "rev-vdW-DF2_prefactor_over_the_top_at_300_°C_per_s": "3.6e+12", "log10_rate_constant_per_s": {"rev-vdW-DF2": [10.9, 11.2, 11.5], "r²SCAN+rVV10": [10.8, 11.1, 11.4], "optB88-vdW": [10.0, 10.5, 10.8], "RPBE": [9.9, 10.4, 10.8], "range": [1.0, 0.8, 0.7], "range_without_RPBE": [0.9, 0.7, 0.7]}}, "from_the_gas": {"about": "Of an ideal gas that is trapped at every collision, and then either leaves or takes this step, on 15 sites a nm². It assumes a free way to where the path begins, which may be a ready hole in the layer, so the real chance may be orders of magnitude lower.", "collisions_per_site_and_s_at_10_Pa": [4500.0, 4100.0, 3800.0], "log10_chance_per_collision_if_the_way_in_is_free": {"rev-vdW-DF2": [0.0, 0.0, 0.0], "r²SCAN+rVV10": [0.0, 0.0, 0.0], "optB88-vdW": [0.0, 0.0, 0.0], "RPBE": [-12.9, -11.9, -11.2], "range": [12.9, 11.9, 11.2], "range_without_RPBE": [0.0, 0.0, 0.0]}}}, "in_rev-vdW-DF2": {"apart": {"Ru(cymene)(chd)*": "Ru to 5 Ru; C to 1 Ru (×8); C to 2 Ru", "H*": "H to 2 Ru"}, "along_the_path": {"top": {"eV_against_the_top_on_the_structures_mesh": 0.0, "parting_C32–H34_Å": 1.38, "bonded": "Ru to 5 Ru; C to 1 Ru (×10); H to 1 Ru"}, "after": {"eV_against_the_top_on_the_structures_mesh": -0.26, "parting_C32–H34_Å": 2.05, "bonded": "Ru to 5 Ru; C to 1 Ru (×10); H to 3 Ru"}}, "at_the_top": {"bonds_to_the_slab_Å": {"Ru1–Ru(s)": [2.53, 2.55, 2.58, 2.61, 2.65], "C6–Ru(s)": [2.24], "C7–Ru(s)": [2.32], "C9–Ru(s)": [2.21], "C11–Ru(s)": [2.33], "C24–Ru(s)": [2.29], "C26–Ru(s)": [2.18], "C28–Ru(s)": [2.21], "C30–Ru(s)": [2.18], "C32–Ru(s)": [2.27], "H34–Ru(s)": [1.77], "C38–Ru(s)": [2.18]}, "own_bonds_Å": {"C2–C6": 1.51, "C6–C7": 1.47, "C7–C9": 1.46, "C9–C11": 1.43, "C11–C12": 1.52, "C12–C14": 1.53, "C12–C18": 1.54, "Ru1–C22": 2.17, "C11–C22": 1.46, "C6–C24": 1.43, "C22–C24": 1.46, "C26–C28": 1.43, "C28–C30": 1.45, "C30–C32": 1.46, "C32–H34": 1.38, "C32–C35": 1.52, "Ru1–C38": 2.4, "C26–C38": 1.49, "C35–C38": 1.53, "Ru1–H39": 1.92, "C38–H39": 1.14}, "bader_charge_e": -0.56, "bader_charges_e": {"Ru1": 0.22, "C2": 0.03, "C6": -0.08, "C7": -0.11, "C9": -0.12, "C11": -0.09, "C12": 0.07, "C14": 0.01, "C18": 0.03, "C22": -0.13, "C24": -0.12, "C26": -0.11, "C28": -0.1, "C30": -0.11, "C32": -0.09, "C35": 0.05, "C38": -0.19}, "work_function_eV": {"the_layer_alone": 5.53, "with_it": 3.98}, "wavenumbers_cm-1": "328i 60 68 72 107 111 127 136 152 158 166 191 204 209 213 241 254 272 285 291 317 327 336 362 367 399 425 429 480 507 508 523 534 539 557 594 618 635 667 725 778 791 807 818 831 848 854 870 872 878 904 910 933 933 937 956 985 994 1011 1019 1035 1075 1082 1091 1093 1116 1117 1138 1158 1175 1185 1232 1256 1259 1271 1274 1298 1300 1325 1342 1344 1354 1362 1375 1378 1394 1411 1416 1423 1425 1428 1434 1436 1446 1453 1568 2490 2763 2860 2898 2919 2932 2934 2964 2981 2984 2996 2999 2999 3003 3004 3013 3038 3047 3050 3059 3070", "to_the_nearest_spectators_Å": ["H17–H(l) 2.28", "H8–H(l) 2.28", "H13–H(l) 2.33"], "structure_Å": "Ru1 0.00 0.00 0.55; C2 4.71 -0.20 2.40; H3 5.61 0.07 1.84; H4 4.65 -1.29 2.46; H5 4.82 0.20 3.43; C6 3.46 0.41 1.81; C7 3.53 1.83 1.45; H8 4.48 2.33 1.67; C9 2.32 2.63 1.69; H10 2.47 3.70 1.84; C11 1.09 2.07 2.15; C12 0.10 3.01 2.81; H13 0.10 3.95 2.22; C14 -1.34 2.50 2.86; H15 -2.01 3.30 3.22; H16 -1.45 1.65 3.55; H17 -1.70 2.21 1.86; C18 0.59 3.36 4.23; H19 -0.09 4.09 4.70; H20 0.62 2.46 4.86; H21 1.60 3.79 4.20; C22 1.00 0.63 2.37; H23 0.35 0.29 3.20; C24 2.19 -0.17 2.13; H25 2.21 -1.18 2.55; C26 -3.35 -0.58 1.88; H27 -3.53 0.43 2.26; C28 -4.30 -1.60 2.18; H29 -5.21 -1.36 2.73; C30 -3.91 -3.00 2.10; H31 -4.65 -3.74 2.42; C32 -2.49 -3.34 2.20; H33 -2.29 -4.21 2.84; H34 -2.00 -4.06 1.14; C35 -1.51 -2.20 2.38; H36 -1.48 -1.93 3.46; H37 -0.50 -2.53 2.09; C38 -1.95 -0.98 1.56; H39 -1.34 -0.08 1.92; Ru(s) -0.75 1.15 -1.57; Ru(s) 0.59 -1.29 -1.56; Ru(s) -2.00 -1.14 -0.61; Ru(s) 1.21 2.20 -0.17; Ru(s) 2.55 -0.22 -0.13; Ru(s) 3.76 1.99 -0.85; Ru(s) -4.56 -0.92 0.10; Ru(s) -3.25 -3.41 0.06; H(l) -1.53 3.69 0.13; H(l) 5.44 2.85 -0.32; H(l) -0.95 5.65 1.02"}}, "notes": ["In RPBE the reactant lies above the free molecule at this structure, so barriers and rates from that state mean little there."], "doubts": ["Some of these results are doubtful; see the notes after them."], "notes_on_the_results": {"doubts": ["Ru(cymene)(chd)* has a ring that lies on the surface, and holds its Ru by only one carbon, so it's well on the way to splitting.", "In rev-vdW-DF2 1 of 7 starts of Ru(cymene)(chd)* didn't stay as they were. The lowest of those became Ru(chd)* + cymene*, 0.11 eV above the given state, which may be short-lived.", "On PET-MAD 19 of 56 starts of Ru(cymene)(chd)* broke up, so it may split where it reaches the slab, as most of those starts put it in a ready hole in the layer. Its state is only the lowest that stayed whole.", "Ru(cymene)(chd)* on the clean face has a ring that lies on the slab, and holds its Ru by only one carbon, so it's well on the way to splitting.", "Another path has a saddle in rev-vdW-DF2, at +0.65 eV from this top."]}, "run_times": ["a search for a fragment's layers with the learned potential PET-MAD (140 atoms): 1,670 s on 16 vCPUs (AMD EPYC).", "anneals by molecular dynamics, and relaxations with a learned potential, and not DFT (120 atoms): 63 s on one shared H100.", "relaxations with a learned potential, and not DFT (120 atoms): 1 s on one shared H100.", "rev-vdW-DF2 relaxation of a slab in our DFT code, 4 runs (120 atoms): 158 to 213 s each on 16 vCPUs (AMD EPYC).", "rev-vdW-DF2 single point on a slab in our DFT code, with a search for lower electronic states, 4 runs (120 to 159 atoms): 68 to 840 s each on 16 vCPUs (AMD EPYC, Intel Xeon).", "a search for a fragment's poses with the learned potential PET-MAD (139 atoms): 2,611 s on 16 vCPUs (AMD EPYC).", "a search for a step's saddles with the learned potential PET-MAD, 3 runs (139 to 159 atoms): 1,660 to 3,356 s each on 16 vCPUs (AMD EPYC, Intel Xeon).", "a search for a fragment's poses among spectators with the learned potential PET-MAD (159 atoms): 1,875 s on 16 vCPUs (AMD EPYC).", "rev-vdW-DF2 search for a saddle and its ends in our DFT code, with the learned potential PET-MAD choosing the steps, 3 runs (159 atoms): 3,060 to 8,957 s each on 16 vCPUs (AMD EPYC, Intel Xeon).", "r²SCAN+rVV10 single point on a slab in our DFT code, with a search for lower electronic states, 2 runs (120 to 159 atoms): 395 to 624 s each on 16 vCPUs (AMD EPYC, Intel Xeon).", "optB88-vdW single point on a slab in our DFT code, with a search for lower electronic states, 2 runs (120 to 159 atoms): 85 to 102 s each on 16 vCPUs (AMD EPYC, Intel Xeon).", "RPBE single point on a slab in our DFT code, with a search for lower electronic states, 2 runs (120 to 159 atoms): 63 to 101 s each on 16 vCPUs (AMD EPYC, Intel Xeon).", "rev-vdW-DF2 force constants of an adsorbate by finite differences in our DFT code, 7 runs (159 atoms): 1,594 to 2,808 s each on 16 vCPUs (Intel Xeon)."]}